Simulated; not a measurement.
{"film": "amorphous InGaZnO₄ (cooled at 270 K/ps)", "defect": "one added H", "method": "Plane-wave PAW DFT in VASP 6.6.1, with the potentials In_d, Ga_d_GW, Zn, O and H, at 450 eV, in a periodic amorphous cell of about 72 metal atoms, made self-consistent at the one k-point (¼, ¼, ¼). Each run begins with a rough one in PBEsol, which in a charged cell gives a BRMIX warning, as it starts from neutral atoms. Every run is a single point at a structure that r²SCAN relaxed in our DFT code, in a cell that a learned potential had quenched. A defect's structure is a minimum from a search about one site. It needn't be the lowest there, nor its charge the stable one. The cell has one defect for about 100 O, and a uniform background cancels any charge. Its O are matched to the perfect film's by the least movement, which also names any vacant site, and a distance from the defect is from the nearest of that site and its H. r²SCAN and LAK are meta-GGAs, and HSE06 is a screened hybrid. A shift is a core electron's binding energy, as XPS sees it, less its element's mean in the perfect cell. An initial-state shift has no hole, and is that of the depth of r²SCAN's 1s level, for the metals too. A shift with the hole comes from the cost in total energy of taking an electron from one atom's O 1s, In 3d, Ga 2p or Zn 2p shell and out of the cell, while the valence electrons relax, without spin, and the atoms and the other core electrons are held. That cost less the 1s level's depth is set against its mean over eight O, or two atoms of that metal, drawn at random from the perfect cell, and the difference is added to the initial-state shift. A defect's cell is aligned with the perfect one on the levels of the half of the atoms that lie furthest from the defect. The atoms described are any hydroxyl's O, the nearest metal to any H on metal and, where electrons are trapped, the nearby metal or pair of metals whose spheres gain most s electrons in r²SCAN. Beside an H, those must also match the metals that hold the electrons in our DFT code. If that leaves no O or no metal, the most changed one is added, which is that within 4 Å whose 1s level the defect moves most, up or down. In, Ga and Zn count as bonded to O within 2.65, 2.35 and 2.5 Å, and to H within 2.45, 2.2 and 2.25, and H to O within 1.3.", "film's_making": "The film is modelled by 8 cubic, periodic and stoichiometric cells of 168 atoms, with no surface and no hydrogen of their own. A learned potential cooled each from a melt, at 270 K/ps from 1,900 to 700 K, at no pressure. r²SCAN relaxed the cells to zero pressure, though a cube keeps a shear stress of about 1 GPa, and aged them: it put a vacancy (neutral, and +2) or a proton at each O, or a hydride beside each metal atom, relaxed, undid that and relaxed again, and kept any form that was over 0.04 eV lower with no O–O or metal–metal bond. A wider search can still find lower ones. A sputtered or ALD film isn't made so, and its structure may differ.", "known_errors": "An initial-state shift can have the wrong sign beside a defect: in our first 450 or so defects, r²SCAN's hole added 0.4 to 1.0 eV at a hydroxyl, and took 0.3 to 1.0 eV from a metal with trapped electrons, 0.2 ± 0.1 from a hydride's metal and 0.1 ± 0.2 from an O beside a vacancy. Beside a charged defect that was alone, with no free carriers, the shifts would be roughly 0.2 eV higher for each positive charge and lower for each negative one, which can be 100% of them, and that isn't added. The few drawn atoms leave the zero of the shifts with a hole unsure by about 0.04 eV, or 8% of a shift of 0.5 eV. In five defects' cells, a cutoff of 600 eV or four k-points moved r²SCAN's shifts by at most 0.01 eV, or 2% of their mean size. Between gases, such shifts were within about 5% of those of PySCF with all electrons, though each metal had only two or three gases. No larger cell was tried, and no second code has repeated a film.", "lab_check": "Against hydroxyls' measured O 1s shifts in eight crystalline hydroxides and oxyhydroxides, r²SCAN's were 14% (0.16 eV) off on average, mostly too small, which passes our bar of 25%. LAK's and HSE06's were 12% off. In amorphous InGaZnO₄, ZnGa₂O₄ and ZnAl₂O₄, seven separations of O 1s from a metal's line, less the same in that metal's own oxide, were 92% (0.23 eV) off in r²SCAN, which misses that bar, though the sources themselves scatter by 0.1 to 0.3 eV. The shifts of metal–metal bonds in GaSe and InSe had the right sign and were 33% too small, but are too few for a test. No shift at a vacancy or a hydride was checked.", "series": "XPS shifts: added H atoms in amorphous InGaZnO₄ (cooled at 270 K/ps)", "cell": {"name": "cell 2, site 107", "atoms_with_no_defect": "In24 Ga24 Zn24 O96", "side_Å": 13.05, "film's_density_g/cm³": 5.75}, "charge": "−1", "hydrogen_is": "H on metal", "atoms_within_4_Å_of_the_defect_or_described_below,_by_their_numbers_in_this_cell,_xyz_in_Å": "H 168: 0.00 0.00 0.00; In 14: 1.34 1.08 -0.13; O 96: -2.15 1.20 1.38; O 75: -1.38 2.05 -1.57; O 144: 1.19 1.90 1.91; O 110: 1.47 -1.51 2.14; O 107: 2.10 0.66 -2.07; Zn 68: 0.89 0.18 2.90; O 106: -1.28 -1.88 -2.10; Ga 29: -2.05 2.51 0.11; O 99: 3.26 0.49 0.58; Zn 71: -0.97 -0.32 -3.27; Zn 49: -3.34 -0.13 0.89; O 159: 1.18 3.28 -0.77; In 9: 3.30 -1.49 1.09; O 113: 3.18 -1.92 -1.02; O 121: -3.79 -0.32 -0.97; Ga 39: -3.08 -1.91 -1.61; O 137: -1.37 -2.99 2.24", "about_this_form": ["This form came from a search for H on metal, which usually isn't the lowest at this charge: in r²SCAN a hydroxyl beside a metal–metal bond is often lower."], "atoms": [{"line": "O 1s of atom 107", "is": "the most changed O within 4 Å", "neighbours_(and_how_many_O_each_metal_has)": "Ga at 1.84 Å (4 O), Ga at 1.90 Å (5 O), In at 2.13 Å (4 O)", "from_the_defect_Å": 3.03, "in_the_perfect_film": "Ga at 1.84 Å (4 O), Ga at 1.97 Å (5 O), In at 2.06 Å (5 O)", "moved_from_there_Å": 0.19, "initial-state_shift_in_r²SCAN_eV": -0.58, "of_which_the_change_from_the_perfect_film_eV": -0.54, "shift_with_the_hole_eV": {"r²SCAN": -0.44, "LAK": -0.44, "HSE06": -0.44}}, {"line": "In 3d of atom 14", "is": "the nearest metal to an H on metal", "neighbours": "O at 2.13, 2.13, 2.20 and 2.30 Å; H at 1.72 Å; nearest metal Zn at 3.19 Å", "from_the_defect_Å": 1.72, "in_the_perfect_film": "O at 2.06, 2.08, 2.14, 2.20 and 2.27 Å; nearest metal Ga at 3.16 Å", "moved_from_there_Å": 0.37, "initial-state_shift_in_r²SCAN_eV": -0.01, "of_which_the_change_from_the_perfect_film_eV": -0.56, "shift_with_the_hole_eV": {"r²SCAN": -0.09, "LAK": -0.08, "HSE06": -0.14}}], "other_atoms_within_4_Å": {"columns": "the atom (and its neighbours), its distance from the defect in Å, its initial-state shift in r²SCAN, and the change in that from the perfect film, in eV", "rows": ["O 96 (GaZn2) 2.83 0.12 -0.17", "O 75 (InGa2) 2.93 0.00 -0.35", "O 144 (InGaZn) 2.95 -0.24 -0.33", "O 110 (In2Zn) 3.00 0.10 -0.16", "Zn 68 (4 O) 3.04 0.08 -0.05", "O 106 (Ga2Zn) 3.10 0.32 -0.13", "Ga 29 (4 O) 3.24 -0.14 -0.03", "O 99 (In3) 3.35 -0.43 -0.17", "Zn 71 (3 O) 3.43 0.26 0.06", "Zn 49 (3 O) 3.46 0.64 -0.17", "O 159 (InGa3) 3.57 0.99 0.10", "In 9 (5 O) 3.78 0.20 -0.07", "O 113 (InGa2) 3.85 0.65 -0.03", "O 121 (In2GaZn) 3.93 0.39 -0.46", "Ga 39 (4 O) 3.96 -0.17 -0.20", "O 137 (In2Ga) 3.98 0.18 0.06"]}, "initial-state_shifts_in_r²SCAN_of_the_cell's_96_O": {"mean_change_from_the_perfect_film_of_the_11_within_4_Å_eV": -0.2, "greatest_eV": {"here": 0.99, "at_the_same_sites_in_the_perfect_film": 0.89}, "number_over_+0.8_eV": {"here": 2, "at_the_same_sites_in_the_perfect_film": 3}}, "rough_addition_to_the_shifts_beside_the_defect_if_it_were_alone,_with_no_background_or_free_carriers,_as_a_point_charge_in_the_film's_calculated_static_permittivity_eV": -0.21, "mean_seconds_for_one_hole_on_16_vCPUs,_with_the_last_two_starting_from_r²SCAN's_orbitals": {"the start in PBEsol": 304, "r²SCAN": 436, "LAK": 530, "HSE06": 3138}, "run_times": ["r²SCAN ground state, with core levels and field gradients, in VASP, 2 runs (168 to 169 atoms): 799 to 856 s each on 16 vCPUs (AMD EPYC).", "single points with a core hole in r²SCAN, then LAK, then HSE06, in VASP, 2 runs (169 atoms): 3,208 to 5,614 s each on 16 vCPUs (AMD EPYC).", "LAK ground state, with core levels and field gradients, in VASP (169 atoms): 760 s on 16 vCPUs (AMD EPYC).", "HSE06 ground state, with core levels and field gradients, in VASP (169 atoms): 4,099 s on 16 vCPUs (AMD EPYC)."]}